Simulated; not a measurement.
{"formula": "LiCa4B3N6", "space_group": "Im-3m", "property": "electric field gradients and quadrupole couplings", "method": {"name": "r²SCAN", "program": "dft", "known_error": "In our tests on 74 crystals, 83 quadrupole couplings of various elements lay typically 10% from the measured ones, and within 25% four times in five, though small ones can be far off."}, "notes": ["The gradients are for atoms at rest. Vzz is the tensor's principal value of largest size. A coupling is the size of eQVzz/h, for the isotope's tabulated quadrupole moment Q (Stone, IAEA, INDC(NDS)-0833, 2021).", "The remaining notes are on the crystal's structure and ground state.", "The gap in r²SCAN is typically 20 to 30% too narrow, by our tests."], "values": {"sites": {"Li": {"Vzz_1e21_V_per_m2": 0.0}, "Ca": {"Vzz_1e21_V_per_m2": -3.91, "asymmetry": 0.0, "isotope": "43Ca", "quadrupole_coupling_size_MHz": 3.86, "highest_NQR_line_MHz": 0.826}, "B": {"Vzz_1e21_V_per_m2": -3.58, "asymmetry": 0.0, "Vzz_axis": "along ⟨100⟩ (towards a neighbouring N)", "isotope": "11B", "quadrupole_coupling_size_MHz": 3.52, "highest_NQR_line_MHz": 1.76}, "N": {"Vzz_1e21_V_per_m2": -1.36, "asymmetry": 0.0, "isotope": "14N", "quadrupole_coupling_size_MHz": 0.672, "highest_NQR_line_MHz": 0.504}}}, "structure": {"cell": {"a": 7.085}, "sites": [["Li", "2a", 0, 0, 0], ["Ca", "8c", 0.25, 0.25, 0.25], ["B", "6b", 0, 0.5, 0.5], ["N", "12e", 0.312, 0, 0]], "relaxed_in": "r²SCAN", "starting_structure": "a measured one from the Crystallography Open Database"}, "ground_state": {"method": "r²SCAN", "program": "dft", "energy_above_hull_meV_per_atom": 0, "magnetic_order": "none"}, "notes_on_the_results": {"notes": ["Among the atoms of B, Vzz lies along 3 different directions.", "By Löwdin's projections, B's p orbital along the axis of Vzz holds 0.82 electrons, and the two across it 0.70 each on average. These counts move charge from anions to cations, so they compare only between sites with like neighbours, and to about 0.03 electron. In our tests an imbalance of under 0.2 electron followed the gradient poorly."]}, "run_times": {"this_property": ["r²SCAN single point with electric field gradients (14 atoms, 6×6×6 k-mesh): 5 s on 4 vCPUs (AMD EPYC).", "r²SCAN single point (14 atoms, 6×6×6 k-mesh): 6 s on 4 vCPUs (AMD EPYC).", "Together these used 44 vCPU-seconds."]}}